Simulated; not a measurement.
{"formula": "Cs2PdF4", "space_group": "P4/mmm", "property": "band gap", "method": {"name": "HSE06, without phonons or spin–orbit coupling, but for the values that name the coupling", "program": "dft", "known_error": "We have no test on such crystals, and in our tests on nine compounds of Pd, Pt or Ir without moments, none an oxide, fluoride or chloride, HSE06 missed the measured gap by 0.3 eV on average, either way."}, "notes": ["If this gap lies between the filled and the empty d levels of Pd, excitations within that shell can absorb light far below it."], "values": {"band_gap_eV": 4.08, "gap_type": "direct", "valence_top_at": "A", "conduction_bottom_at": "A", "least_direct_gap_eV": 4.08, "band_gap_with_spin_orbit_eV": 4.02}, "structure": {"cell": {"a": 6.572, "c": 3.982}, "sites": [["Cs", "2e", 0, 0.5, 0.5], ["Pd", "1a", 0, 0, 0], ["F", "4j", 0.2122, 0.2122, 0]], "relaxed_in": "r²SCAN", "starting_structure": "a calculated one from the Open Quantum Materials Database"}, "ground_state": {"method": "r²SCAN", "program": "dft", "energy_above_hull_meV_per_atom": 0, "band_gap_eV": 2.31, "magnetic_order": "none"}, "notes_on_the_results": {"notes": ["The gap with spin–orbit coupling is HSE06's, less the 0.06 eV that the coupling takes from the gap in r²SCAN on this structure."]}, "run_times": {"this_property": ["HSE06 single point with band energies (7 atoms, 54 k-points, bands at 5 k-points): 9 s on 16 vCPUs (Intel Xeon).", "r²SCAN+SOC single point with band energies (7 atoms, 48 k-points, with a search for the band edges over many further k-points): 8 s on 16 vCPUs (Intel Xeon).", "Together these used 4.5 vCPU-minutes.", "Of these, the runs added for a study of the band edges with spin–orbit coupling (methods run: r²SCAN+SOC) used 2.1 vCPU-minutes.", "A calculation may also rest on runs that weren't added for it."]}}